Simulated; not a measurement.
{"formula": "Ba2Mg3AlSn4", "space_group": "P-4m2", "property": "orbital make-up of the electronic states", "method": {"name": "r²SCAN, with Löwdin's projections of the states", "program": "our DFT code", "known_error": "In our tests on 61 crystals, our DFT code and VASP agreed within 0.05 eV on a centre and 1 point on a share nine times in ten, but another choice of orbitals often changes a share by 10 to 60% of itself, and typically moves a centre by 0.1 eV, or by 0.3 for an early metal's d and 0.7 for a metal's p."}, "notes": ["Our DFT code projects the states on free atoms' orbitals, made orthogonal by Löwdin's method, and our own script averages over energy, so counts and shares are approximate.", "A shell's centre is the mean energy of the middle 80% of its filled states, over all its element's atoms, and its marks are the means around their 10% and 90% points. Its count includes its share of the bonds, so a formally empty shell has one too.", "Energies are from the Fermi level, and states are counted down to −17 eV. A shell may have gaps between its marks, so its centre is a mean and needn't be a level. Weight in a distant band can pull a mark far out, and the centre too.", "Densities of states are of both spins, and are converged to about 5%, except beside narrow peaks and in dips. Those at the Fermi level are averaged over about 0.1 eV, so beside a steep edge they take in its tail.", "The rest of the states lies in shells that aren't named, such as most elements' outer s, or in no orbital, as between the atoms. Most metals' empty p shells aren't projected on, so their neighbours' counts and shares take in part of that weight.", "The empty d shell of Ba is projected on for the shares, and not for the counts.", "The d shell of Ba is wide enough to take in part of the neighbours' states, so its weight at the Fermi level can be too high.", "These states are calculated without spin–orbit coupling, which would split Ba 5p and Sn 5p."], "values": {"filled_shells": {"Ba 5p": {"electrons_per_atom": 6.0, "centre_eV": -14.29, "lower_mark_eV": -14.4, "upper_mark_eV": -14.2}, "Al 3p": {"electrons_per_atom": 2.2, "centre_eV": -3.76, "lower_mark_eV": -8.1, "upper_mark_eV": -1.4}, "Sn 5s": {"electrons_per_atom": 1.6, "centre_eV": -7.46, "lower_mark_eV": -9.0, "upper_mark_eV": -3.5}, "Sn 5p": {"electrons_per_atom": 3.8, "centre_eV": -2.36, "lower_mark_eV": -5.1, "upper_mark_eV": -0.8}}, "states_at_the_fermi_level_per_eV_per_atom": 0.19, "mean_states_per_eV_per_atom_in_ranges_from_the_fermi_level": {"−1.5 to 0 eV": 0.37, "−0.3 to 0 eV": 0.25, "0 to 0.3 eV": 0.17, "0 to 1.5 eV": 0.4}, "shares_at_the_fermi_level_percent": {"Sn 5p": 43, "Ba 5d": 15, "Al 3p": 9, "Sn 5s": 9, "the rest": 23}, "states_at_the_fermi_level_per_eV_per_atom_of_its_element": {"Ba 5d": 0.14, "Al 3p": 0.18, "Sn 5s": 0.043, "Sn 5p": 0.2}}, "structure": {"cell": {"a": 4.942, "c": 11.765}, "sites": [["Ba", "2g", 0, 0.5, 0.253], ["Mg", "1a", 0, 0, 0], ["Mg", "2g", 0, 0.5, 0.6297], ["Al", "1b", 0.5, 0.5, 0], ["Sn", "1c", 0.5, 0.5, 0.5], ["Sn", "1d", 0, 0, 0.5], ["Sn", "2g", 0, 0.5, 0.8709]], "relaxed_in": "r²SCAN", "starting_structure": "a calculated one from the Alexandria database"}, "ground_state": {"method": "r²SCAN", "program": "our DFT code", "energy_above_hull_meV_per_atom": 37, "magnetic_order": "none"}, "notes_on_the_results": {"notes": ["Within 1.5 eV of the Fermi level the density of states, per eV and atom and averaged over about 0.1 eV, is highest (0.68) at the upper end of that range. Within 1.5 eV of the Fermi level it is lowest (0.14) at +0.10 eV."]}, "run_times": {"this_property": ["Our DFT code, r²SCAN single point with density of states, 2 runs (10 atoms, 147 k-points, 1,014-point k-mesh for the density of states): 34 to 39 s each on 16 vCPUs (AMD EPYC).", "Of these, the runs added for the analysis of the shells (methods run: r²SCAN) used 9.1 vCPU-minutes.", "Of these, the runs added for the analysis of the Fermi level (methods run: r²SCAN) used 10 vCPU-minutes.", "A calculation may also rest on runs that weren't added for it."]}}